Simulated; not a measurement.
{"series": "Guests put into the same voids of amorphous Hf₄₁Si₁₁N₄₈, in which only the guest changes", "guest": "Na", "host": "amorphous Hf₄₁Si₁₁N₄₈", "what": "One extra Na atom, put in turn into each cell's roomiest void and the roomiest that lies 4.5 Å or more from that, and the lowest way that was found out of the place in which it comes to rest. That can be the site of a host atom, which it has pushed away. These are single hops, often uphill or with neighbours moving too, and not a path across the film.", "method": "Plane-wave PAW DFT in our DFT code, in neutral cells at the host's own lattice, with a Gaussian smearing of 0.1 eV and no vibrational terms. r²SCAN relaxed the atoms to about 0.025 eV/Å, and ran climbing-image elastic bands to 0.06, at the one k-point (¼, ¼, ¼) and without the program's default test that a top has only one unstable direction. Its energies are single points with a search for lower electronic states, on a shifted 2×2×2 mesh, with a smooth cutoff centred on 510 eV, and are extrapolated to no smearing. PBEsol and RPBE have the same structures, scaled to the host's volume in that functional, with no relaxation or search of their own, so a very low barrier can come out negative. They start from r²SCAN's state, or for a foreign guest from V to Ni afresh, with a moment on it.", "search": "The learned potential PET-MAD-S 1.6 let the guest fall, up to six times, to any lower state that it found within 2 Å or behind a barrier under 0.3 eV. It then pulled it in up to 16 directions until it rested in a well 2 Å or more away, and relaxed up to six of those paths. r²SCAN ran up to four of the lowest. From r²SCAN's start, another learned potential then made bands to up to 32 points around the guest, and r²SCAN ran up to three of the lowest. Where r²SCAN met a lower start, both searches proposed again from there, for up to six rounds in all. r²SCAN's lowest band from the last start that moves the guest 1.8 Å or more is given, with any that ends in a well preferred.", "definitions": "The solution energy is the cell's with the guest, less the host's and that of an atom of the guest's element. Where the host relaxed to a lower state once the guest was taken out, that state is the reference (host_settled_by_eV). The barrier is the path's top over its start, and the top over the element is the sum of those two. Any settling of the glass along the path counts in its top and end. Where the guest's resting place includes the chief moves of a still lower state, which the same cell reached once a guest was taken out in another run, that one is the reference (host_settled_in_another_run_by_eV). An element's reference is its crystal, relaxed in each functional: body-centred cubic Na. A rate is (kT/h) exp(−barrier/kT), with that prefactor assumed, for a guest that is already at the start. It ignores the hop back, and so is no rate of diffusion. Neighbours lie within 0.45 Å of the sum of the two covalent radii. Charges and volumes are Bader's, and are null where the program warned of unstable basins at or beside the guest, and for Be, whose charges proved erratic. Moments are Hirshfeld's, and in a host that is otherwise no magnet a small one on the cell alone may be an artefact. atoms_near lists those within 3.6 Å of the guest, by their x, y and z from it in Å. band is at the one k-point, and gives each image's distance of the guest from its start in Å, and its energy in eV. Of the other bands, an unfinished one was usually stopped as too high, so its top is no saddle, and one to no well ends under 0.05 eV below its top. band's_warnings are the program's own codes. estimated_change_at_a_relaxed_volume_eV comes from the pressures and the bulk modulus, and isn't included in any value.", "lab_check": "This missed its check. It rests on three loose measurements of Cu's activation energy, with a mark of 25% on average. The last probably includes the energy of solution, and our mean top over the element is 58% under it. We found no value that we could use for amorphous Ta–N, Ta–Si–N, Ti–Si–N, W–N or a carbide. In 32 scored cases in metallic glasses the same barrier was on average 53% off, and too low in all. So these single hops' barriers and rates shouldn't be taken for those of long-range diffusion. No solution energy was checked.", "known_errors": "Sites differ, so in nitrides and carbides a case's mean solution energy has a standard error of about 0.24 eV (34% of its typical size), and its mean barrier one of 0.23 eV (18%). In other hosts those are 0.16 eV (26%) and 0.18 eV (16%). A missed path leaves a barrier too high, and a missed site leaves a solution energy too high and usually its barrier too low. A settling of the glass that no run exposed counts as binding, and leaves a solution energy too low. The later rounds of the search lowered the first round's top by over 0.1 eV in 161 of 791 voids. In 5% of hops the motion across the top is chiefly the host's, so the barrier of the guest's own step may differ. In 15 cases, a search twice as hard from another seed moved 90 solution energies by a mean of 0.24 eV (31% of their mean size): 22 down and 14 up by over 0.1 eV, and at worst by 2.0. It moved 88 barriers by a mean of 0.29 eV (22% of their mean size): 22 down and 24 up by over 0.1 eV, and at worst by 2.5. It moved those 15 cases' mean barriers by a mean of 0.16 eV (12% of their mean size). Going from the one k-point to the mesh moved 1309 barriers of voids and vacancies by a mean of 0.05 eV (5% of their mean size), and a 3×3×3 mesh then moved 16 voids' barriers by a mean of 0.02 eV (1% of their mean size). VASP's r²SCAN, on the same structures, differed from 23 barriers by a mean of 0.005 eV (0.5% of their mean size). The test of a top's order left 13 voids' barriers unchanged, 12 of them in metallic glasses. Three more, in trial cells of nitrides, gave no comparison, as the repeat found a lower start. No larger cell was tried.", "the_host": {"cells": "3 periodic cells with no surface, chosen from four or five for a low energy and no strong Bragg peak, though so small a cell can be partly ordered or demixed. Learned potentials quenched them from the melt (NEP89, under 1 GPa, at about 600 K/ps; PET-MAD-S 1.6 at about 300 K/ps), with springs to keep hot anions from pairing. The learned PET-MAD-S 1.6 annealed each briefly and kept whichever of 430 or more local disturbances, swaps of unlike atoms among them, lowered it, and r²SCAN relaxed it to about zero stress. Such a glass can still settle further, and a deposited film can be more porous, less pure or crystalline.", "atoms_in_a_cell": {"Hf": 46, "N": 54, "Si": 12}, "in_r²SCAN_without_spin": {"density_g_cm3": 9.89, "one_cell's_rough_bulk_modulus_GPa": 170, "states_at_the_Fermi_level_per_eV_and_atom": 0.15, "mean_Bader_charges_e": {"Hf": 2.19, "N": -1.85, "Si": -0.09}}}, "over_the_voids": {"solution_energy_eV": {"count": 6, "mean": {"r²SCAN": 0.47, "PBEsol": 0.37, "RPBE": 0.75}, "r²SCAN's_range": [0.31, 0.73], "r²SCAN's_standard_error": 0.07, "methods'_agreement_beyond_0.05_eV": {"on_each_member's_sign": {"agree": 6, "disagree": 0}, "on_each_pair's_order": {"agree": 8, "disagree": 0, "too_close_to_tell": 7}}}, "barrier_eV": {"count": 6, "mean": {"r²SCAN": 1.13, "PBEsol": 0.97, "RPBE": 0.99}, "r²SCAN's_range": [0.74, 1.85], "r²SCAN's_standard_error": 0.16, "methods'_agreement_beyond_0.05_eV": {"on_each_member's_sign": {"agree": 6, "disagree": 0}, "on_each_pair's_order": {"agree": 7, "disagree": 0, "too_close_to_tell": 8}}}, "top_over_the_element_eV": {"count": 6, "mean": {"r²SCAN": 1.6, "PBEsol": 1.34, "RPBE": 1.74}, "r²SCAN's_range": [2.28], "r²SCAN's_standard_error": 0.17, "methods'_agreement_beyond_0.05_eV": {"on_each_member's_sign": {"agree": 6, "disagree": 0}, "on_each_pair's_order": {"agree": 9, "disagree": 1, "too_close_to_tell": 5}}}}, "voids": [{"cell": 1, "doubts": ["Some of these results are doubtful; see the notes after them."], "solution_energy_eV": {"r²SCAN": 0.34, "PBEsol": 0.25, "RPBE": 0.7}, "barrier_eV": {"PBEsol": 0.7, "RPBE": 0.64}, "top_over_the_element_eV": {"PBEsol": 0.95, "RPBE": 1.35}, "end_over_start_eV": {"PBEsol": 0.11, "RPBE": 0.01}, "log10_of_the_hop's_rate_per_s": {"100 °C": {"r²SCAN": 2.5, "PBEsol": 3.4, "RPBE": 4.2, "spread": 1.7}, "400 °C": {"r²SCAN": 7.4, "PBEsol": 7.9, "RPBE": 8.3, "spread": 0.9}}, "in_r²SCAN": {"start's_distance_from_the_void_Å": 0.1, "at_the_start": {"neighbours": {"Hf": {"count": 7, "shortest_Å": 2.9, "mean_Å": 3.13}, "N": {"count": 3, "shortest_Å": 2.35, "mean_Å": 2.54}}, "charge_e": 0.82, "volume_Å³": 8.2, "moment_μB": 0.0, "atoms_near": "N 2.25 0.15 0.66; N -1.76 -0.59 -1.72; N -0.99 2.13 -1.39; Hf 1.35 0.20 2.56; N -2.25 1.16 1.44; N 0.28 1.91 2.25; Hf -1.07 2.79 0.57; Hf -1.15 -2.60 -1.09; Hf -0.56 0.65 -2.92; N -2.42 -1.93 0.62; N 1.46 1.41 -2.42; Hf -3.17 0.04 -0.29; Hf 2.88 0.26 -1.36; N -0.35 -0.95 3.04; Si 0.97 -3.05 0.58; Si 0.91 -1.58 -2.75; Hf -2.37 -0.82 2.45"}, "host_atoms_displaced_over_1_Å_at_the_start": {"Si": 1}, "rise_in_the_cell's_pressure_on_insertion_GPa": 0.01, "estimated_change_at_a_relaxed_volume_eV": {"solution_energy": 0.0, "barrier": 0.0}, "at_the_top": {"neighbours": {"Hf": {"count": 7, "shortest_Å": 2.94, "mean_Å": 3.17}, "N": {"count": 2, "shortest_Å": 2.38, "mean_Å": 2.5}, "Si": {"count": 2, "shortest_Å": 3.15, "mean_Å": 3.15}}, "charge_e": 0.82, "volume_Å³": 8.3, "moment_μB": 0.0}, "moving_most_across_the_top": "Hf, 3.3 Å from the guest", "at_the_end": {"neighbours": {"Hf": {"count": 4, "shortest_Å": 2.88, "mean_Å": 3.06}, "N": {"count": 3, "shortest_Å": 2.23, "mean_Å": 2.34}, "Si": {"count": 4, "shortest_Å": 2.9, "mean_Å": 3.03}}, "charge_e": 0.81, "volume_Å³": 7.9, "moment_μB": 0.0}, "jump_Å": 3.4, "neighbours_left_behind": 8, "other_atoms_that_moved_over_1_Å": ["Hf 1.6"], "band": [[0.0, 0.0], [0.1, 0.2], [0.2, 0.77], [0.2, 0.23], [0.3, 0.06], [0.9, 0.32], [1.5, 0.47], [2.2, 0.31], [2.8, 0.19], [3.4, 0.13]], "band's_warnings": ["neb_end_point"], "other_bands'_tops_eV": ["0.77", "0.97", "1.78", "0.97 (unfinished)", "1.84 (unfinished)"], "moved_with_spin": false, "rise_in_the_cell's_pressure_from_start_to_top_GPa": 0.07}, "notes_on_the_results": {"doubts": ["The motion across the top is chiefly that of other atoms, so the barrier of the hopping atom's own step may differ."]}}, {"cell": 1, "solution_energy_eV": {"r²SCAN": 0.43, "PBEsol": 0.43, "RPBE": 0.67}, "barrier_eV": {"r²SCAN": 1.85, "PBEsol": 1.92, "RPBE": 1.76}, "top_over_the_element_eV": {"r²SCAN": 2.28, "PBEsol": 2.35, "RPBE": 2.43}, "end_over_start_eV": {"r²SCAN": 1.63, "PBEsol": 1.66, "RPBE": 1.57}, "log10_of_the_hop's_rate_per_s": {"100 °C": {"r²SCAN": -12.1, "PBEsol": -13.0, "RPBE": -10.9, "spread": 2.1}, "400 °C": {"r²SCAN": -0.7, "PBEsol": -1.2, "RPBE": 0.0, "spread": 1.2}}, "in_r²SCAN": {"start's_distance_from_the_void_Å": 0.2, "at_the_start": {"neighbours": {"Hf": {"count": 9, "shortest_Å": 2.93, "mean_Å": 3.19}, "N": {"count": 5, "shortest_Å": 2.29, "mean_Å": 2.45}, "Si": {"count": 1, "shortest_Å": 2.76, "mean_Å": 2.76}}, "charge_e": 0.8, "volume_Å³": 7.0, "moment_μB": 0.0, "atoms_near": "N -0.05 -2.08 -0.95; N -1.83 -0.39 1.40; N 1.47 0.70 1.81; N -1.80 0.62 -1.68; N -1.01 2.43 0.20; Si 1.85 1.46 -1.43; Hf 0.95 2.61 0.93; Hf -1.86 -1.42 -1.86; Hf 2.08 -2.14 -0.36; Hf -0.27 0.16 3.00; Hf -2.80 1.18 0.24; Hf -0.64 2.29 -1.92; Hf -0.74 -3.02 0.83; N 0.96 -2.35 1.98"}, "host_atoms_displaced_over_1_Å_at_the_start": {}, "rise_in_the_cell's_pressure_on_insertion_GPa": 1.22, "estimated_change_at_a_relaxed_volume_eV": {"solution_energy": -0.04, "barrier": -0.05}, "at_the_top": {"neighbours": {"Hf": {"count": 6, "shortest_Å": 2.61, "mean_Å": 3.04}, "N": {"count": 3, "shortest_Å": 2.21, "mean_Å": 2.44}, "Si": {"count": 2, "shortest_Å": 2.44, "mean_Å": 2.56}}, "charge_e": 0.77, "volume_Å³": 7.0, "moment_μB": 0.0, "cell's_moment_μB": 0.5, "atoms_near": "N -1.88 0.61 0.99; Si 2.19 -0.52 -0.95; N -1.26 -1.91 -0.97; Hf -1.98 -1.46 0.87; N -0.09 -2.02 1.67; Hf -0.77 2.40 0.88; Si 1.77 1.55 1.27; Hf -0.54 -0.83 -2.73; Hf 0.64 -2.88 -0.53; N -2.18 0.40 -2.32; Si 2.64 1.88 -0.88; Hf -3.21 1.07 -0.63; Si 0.65 3.01 -1.74; Hf 2.00 -2.00 2.23"}, "moving_most_across_the_top": "the guest", "at_the_end": {"neighbours": {"Hf": {"count": 7, "shortest_Å": 2.56, "mean_Å": 3.1}, "N": {"count": 3, "shortest_Å": 2.34, "mean_Å": 2.49}, "Si": {"count": 3, "shortest_Å": 2.58, "mean_Å": 2.78}}, "charge_e": 0.77, "volume_Å³": 6.9, "moment_μB": 0.0, "cell's_moment_μB": 0.4}, "jump_Å": 3.37, "neighbours_left_behind": 11, "other_atoms_that_moved_over_1_Å": [], "band": [[0.0, 0.0], [0.2, -0.01], [0.8, 0.37], [1.6, 0.97], [2.1, 1.63], [2.6, 1.89], [3.4, 1.68]], "other_bands'_tops_eV": ["1.89", "1.93", "2.97 (unfinished)"], "moved_with_spin": false, "rise_in_the_cell's_pressure_from_start_to_top_GPa": 0.56}}, {"cell": 2, "solution_energy_eV": {"r²SCAN": 0.31, "PBEsol": 0.17, "RPBE": 0.63}, "barrier_eV": {"r²SCAN": 1.16, "PBEsol": 1.1, "RPBE": 0.97}, "top_over_the_element_eV": {"r²SCAN": 1.47, "PBEsol": 1.28, "RPBE": 1.6}, "end_over_start_eV": {"r²SCAN": 0.42, "PBEsol": 0.42, "RPBE": 0.33}, "log10_of_the_hop's_rate_per_s": {"100 °C": {"r²SCAN": -2.8, "PBEsol": -2.0, "RPBE": -0.2, "spread": 2.6}, "400 °C": {"r²SCAN": 4.5, "PBEsol": 4.9, "RPBE": 5.9, "spread": 1.4}}, "in_r²SCAN": {"start's_distance_from_the_void_Å": 0.3, "at_the_start": {"neighbours": {"Hf": {"count": 9, "shortest_Å": 2.9, "mean_Å": 3.2}, "N": {"count": 5, "shortest_Å": 2.43, "mean_Å": 2.57}}, "charge_e": 0.82, "volume_Å³": 8.1, "moment_μB": 0.0, "atoms_near": "N -1.48 1.49 -1.23; N 1.74 1.53 -0.76; N 1.60 -0.59 1.89; N -2.33 -1.17 -0.42; N -0.17 -2.48 1.32; Hf -2.81 0.58 0.45; N 1.17 -2.55 -1.08; Hf 2.88 0.53 0.71; N -2.01 0.42 2.29; Hf -0.91 -2.89 -0.70; Hf -0.23 -0.92 2.98; Hf 1.88 -2.52 0.85; Hf 1.01 -1.29 -2.85; Hf -1.96 -0.01 -2.70; N -0.98 -1.92 -2.59; Hf 1.02 3.18 0.53; Hf 0.48 2.18 -2.58; N 0.00 0.41 -3.49"}, "host_atoms_displaced_over_1_Å_at_the_start": {}, "rise_in_the_cell's_pressure_on_insertion_GPa": 0.25, "estimated_change_at_a_relaxed_volume_eV": {"solution_energy": 0.0, "barrier": -0.03}, "at_the_top": {"neighbours": {"Hf": {"count": 7, "shortest_Å": 2.64, "mean_Å": 3.27}, "N": {"count": 3, "shortest_Å": 2.38, "mean_Å": 2.44}}, "charge_e": 0.82, "volume_Å³": 8.9, "moment_μB": 0.0, "atoms_near": "N -1.24 -1.60 1.26; N -0.72 -0.53 -2.27; N 0.80 2.10 1.12; Hf 2.14 1.48 -0.45; Hf -2.15 -1.63 -0.55; N 2.54 -0.32 -1.72; Hf 0.95 0.79 2.87; N 2.98 0.22 1.12; N 1.19 2.03 -2.31; N -3.29 0.15 -1.02; N -1.16 1.26 2.99; Hf 1.15 0.07 -3.31; N 1.31 -1.23 3.04; Hf 0.54 -2.92 1.95"}, "moving_most_across_the_top": "the guest", "at_the_end": {"neighbours": {"Hf": {"count": 8, "shortest_Å": 2.83, "mean_Å": 3.24}, "N": {"count": 6, "shortest_Å": 2.34, "mean_Å": 2.58}, "Si": {"count": 1, "shortest_Å": 2.99, "mean_Å": 2.99}}, "charge_e": 0.82, "volume_Å³": 8.0, "moment_μB": 0.0}, "jump_Å": 3.95, "neighbours_left_behind": 10, "other_atoms_that_moved_over_1_Å": [], "band": [[0.0, 0.0], [0.1, 0.22], [0.5, 0.31], [1.1, 0.52], [1.8, 0.93], [2.4, 1.2], [2.9, 1.03], [3.5, 0.63], [3.9, 0.46], [4.0, 0.41]], "other_bands'_tops_eV": ["1.20", "3.69 (unfinished)", "2.93 (unfinished)"], "moved_with_spin": false, "rise_in_the_cell's_pressure_from_start_to_top_GPa": 0.78}}, {"cell": 2, "solution_energy_eV": {"r²SCAN": 0.73, "PBEsol": 0.6, "RPBE": 0.95}, "barrier_eV": {"r²SCAN": 0.74, "PBEsol": 0.68, "RPBE": 0.65}, "top_over_the_element_eV": {"r²SCAN": 1.47, "PBEsol": 1.28, "RPBE": 1.6}, "end_over_start_eV": {"r²SCAN": -0.42, "PBEsol": -0.42, "RPBE": -0.32}, "log10_of_the_hop's_rate_per_s": {"100 °C": {"r²SCAN": 2.8, "PBEsol": 3.7, "RPBE": 4.1, "spread": 1.3}, "400 °C": {"r²SCAN": 7.6, "PBEsol": 8.1, "RPBE": 8.3, "spread": 0.7}}, "in_r²SCAN": {"start's_distance_from_the_void_Å": 0.4, "at_the_start": {"neighbours": {"Hf": {"count": 8, "shortest_Å": 2.84, "mean_Å": 3.24}, "N": {"count": 6, "shortest_Å": 2.34, "mean_Å": 2.58}, "Si": {"count": 1, "shortest_Å": 2.99, "mean_Å": 2.99}}, "charge_e": 0.82, "volume_Å³": 8.0, "moment_μB": 0.0, "atoms_near": "N -0.87 1.24 -1.78; N 1.65 0.65 1.58; N -1.72 1.68 1.12; N 1.93 0.46 -1.76; N 0.10 -2.02 -1.75; N -2.39 -1.31 -0.55; Hf 2.81 -0.38 0.10; Hf -1.53 -0.74 -2.34; Si 0.77 1.68 -2.35; Hf -0.24 1.67 2.58; Hf -3.03 0.10 0.80; Hf -1.08 -3.00 -0.06; Hf -0.99 3.02 -0.43; N 1.18 2.95 -1.13; N -0.34 -0.24 3.49; N -0.35 -3.07 1.82"}, "host_atoms_displaced_over_1_Å_at_the_start": {}, "rise_in_the_cell's_pressure_on_insertion_GPa": 0.66, "estimated_change_at_a_relaxed_volume_eV": {"solution_energy": -0.01, "barrier": -0.02}, "at_the_top": {"neighbours": {"Hf": {"count": 7, "shortest_Å": 2.64, "mean_Å": 3.27}, "N": {"count": 3, "shortest_Å": 2.39, "mean_Å": 2.44}}, "charge_e": 0.82, "volume_Å³": 8.9, "moment_μB": 0.0, "atoms_near": "N -1.24 -1.60 1.26; N -0.71 -0.53 -2.26; N 0.80 2.10 1.12; Hf 2.14 1.48 -0.45; Hf -2.15 -1.63 -0.55; N 2.54 -0.33 -1.71; Hf 0.95 0.79 2.87; N 2.98 0.22 1.13; N 1.19 2.03 -2.30; N -3.28 0.14 -1.02; N -1.15 1.26 3.00; Hf 1.15 0.07 -3.30; N 1.32 -1.23 3.05; Hf 0.54 -2.92 1.96"}, "moving_most_across_the_top": "the guest", "at_the_end": {"neighbours": {"Hf": {"count": 9, "shortest_Å": 2.9, "mean_Å": 3.2}, "N": {"count": 5, "shortest_Å": 2.43, "mean_Å": 2.57}}, "charge_e": 0.82, "volume_Å³": 8.1, "moment_μB": 0.0}, "jump_Å": 3.95, "neighbours_left_behind": 11, "other_atoms_that_moved_over_1_Å": [], "band": [[0.0, 0.0], [0.1, 0.04], [0.5, 0.22], [1.2, 0.58], [1.8, 0.79], [2.9, 0.22], [3.1, 0.13], [3.6, -0.14], [3.9, -0.19], [4.0, -0.41]], "other_bands'_tops_eV": ["0.79", "3.59", "2.45 (unfinished)"], "moved_with_spin": false, "rise_in_the_cell's_pressure_from_start_to_top_GPa": 0.37}}, {"cell": 3, "doubts": ["Some of these results are doubtful; see the notes after them."], "solution_energy_eV": {"r²SCAN": 0.35, "PBEsol": 0.19, "RPBE": 0.64}, "barrier_eV": {"r²SCAN": 1.06, "PBEsol": 0.67, "RPBE": 0.92}, "top_over_the_element_eV": {"r²SCAN": 1.41, "PBEsol": 0.86, "RPBE": 1.57}, "end_over_start_eV": {"r²SCAN": -0.12, "PBEsol": -0.31, "RPBE": -0.32}, "log10_of_the_hop's_rate_per_s": {"100 °C": {"r²SCAN": -1.5, "PBEsol": 3.8, "RPBE": 0.4, "spread": 5.3}, "400 °C": {"r²SCAN": 5.2, "PBEsol": 8.1, "RPBE": 6.2, "spread": 2.9}}, "in_r²SCAN": {"start's_distance_from_the_void_Å": 0.1, "at_the_start": {"neighbours": {"Hf": {"count": 7, "shortest_Å": 2.91, "mean_Å": 3.09}, "N": {"count": 5, "shortest_Å": 2.29, "mean_Å": 2.54}, "Si": {"count": 1, "shortest_Å": 2.78, "mean_Å": 2.78}}, "charge_e": 0.8, "volume_Å³": 7.5, "moment_μB": 0.0, "atoms_near": "N -2.10 -0.24 0.88; N 1.48 -0.73 -1.73; N 1.40 -1.47 1.37; Si 2.59 0.50 -0.88; N -0.29 -2.58 -1.00; N -0.04 1.73 2.21; Hf 1.00 2.70 0.41; Hf -0.60 -1.24 -2.66; Hf -2.13 -2.12 0.08; Hf 1.93 -2.29 -0.37; Hf -1.35 0.04 2.76; N -2.50 -0.59 -1.91; N -0.71 1.09 -3.02; Hf 2.70 0.19 1.91; Hf -3.12 1.07 -0.49; Si -0.24 2.59 -2.20"}, "host_atoms_displaced_over_1_Å_at_the_start": {}, "rise_in_the_cell's_pressure_on_insertion_GPa": 0.17, "estimated_change_at_a_relaxed_volume_eV": {"solution_energy": 0.0, "barrier": 0.0}, "at_the_top": {"neighbours": {"Hf": {"count": 7, "shortest_Å": 2.87, "mean_Å": 3.1}, "N": {"count": 5, "shortest_Å": 2.39, "mean_Å": 2.48}, "Si": {"count": 1, "shortest_Å": 2.69, "mean_Å": 2.69}}, "charge_e": 0.8, "volume_Å³": 7.5, "moment_μB": 0.0, "atoms_near": "N -0.64 -1.75 -1.50; N -2.36 0.53 0.40; N 2.41 -0.53 0.16; N 0.37 -0.14 2.47; N 1.19 0.15 -2.26; Si 1.97 1.39 -1.20; Hf -1.57 0.89 2.23; Hf -2.51 -1.34 -0.45; Hf 1.85 -1.72 -1.44; Hf 2.29 1.01 1.57; Hf -1.01 -0.26 -3.02; N -1.88 -2.26 1.33; N -0.47 2.69 1.77; Hf -0.34 -2.10 2.65; Hf 0.54 3.45 -0.04"}, "moving_most_across_the_top": "N, 2.5 Å from the guest", "at_the_end": {"neighbours": {"Hf": {"count": 7, "shortest_Å": 2.72, "mean_Å": 3.26}, "N": {"count": 4, "shortest_Å": 2.51, "mean_Å": 2.55}, "Si": {"count": 1, "shortest_Å": 2.68, "mean_Å": 2.68}}, "charge_e": 0.81, "volume_Å³": 8.0, "moment_μB": 0.0}, "jump_Å": 3.69, "neighbours_left_behind": 10, "other_atoms_that_moved_over_1_Å": ["N 2.2", "N 1.3"], "band": [[0.0, 0.0], [0.2, 0.26], [0.5, 0.16], [0.6, 0.27], [0.9, 0.32], [1.0, 1.04], [1.0, 0.37], [1.2, 0.12], [2.2, 0.26], [3.0, 0.08], [3.7, -0.12]], "other_bands'_tops_eV": ["1.88", "1.79 (unfinished)", "2.06 (unfinished)", "7.38 (unfinished)"], "moved_with_spin": false, "rise_in_the_cell's_pressure_from_start_to_top_GPa": -0.33}, "notes_on_the_results": {"doubts": ["The motion across the top is chiefly that of other atoms, so the barrier of the hopping atom's own step may differ."]}}, {"cell": 3, "solution_energy_eV": {"r²SCAN": 0.66, "PBEsol": 0.6, "RPBE": 0.9}, "barrier_eV": {"r²SCAN": 1.18, "RPBE": 1.0}, "top_over_the_element_eV": {"r²SCAN": 1.84, "PBEsol": 1.32, "RPBE": 1.9}, "end_over_start_eV": {"r²SCAN": 0.99, "PBEsol": 1.01, "RPBE": 0.81}, "log10_of_the_hop's_rate_per_s": {"100 °C": {"r²SCAN": -3.0, "PBEsol": 3.2, "RPBE": -0.7, "spread": 6.2}, "400 °C": {"r²SCAN": 4.3, "PBEsol": 7.8, "RPBE": 5.6, "spread": 3.5}}, "host_settled_in_another_run_by_eV": {"r²SCAN": 0.25}, "in_r²SCAN": {"start's_distance_from_the_void_Å": 0.3, "at_the_start": {"neighbours": {"Hf": {"count": 9, "shortest_Å": 2.76, "mean_Å": 3.25}, "N": {"count": 5, "shortest_Å": 2.21, "mean_Å": 2.52}, "Si": {"count": 2, "shortest_Å": 2.72, "mean_Å": 2.92}}, "charge_e": 0.81, "volume_Å³": 7.3, "moment_μB": 0.0, "atoms_near": "N 2.05 -0.84 0.08; N -1.56 0.55 -1.73; N -0.89 -2.28 0.25; N -1.33 2.30 0.49; Si -1.64 1.17 1.83; Hf -0.09 2.36 -1.41; N -2.59 -0.10 1.07; Hf 1.12 -2.66 0.81; Hf -2.60 -1.29 -0.86; N 1.00 1.08 -2.65; Si 2.28 2.10 0.31; Hf -1.53 -1.63 2.20; Hf 2.70 0.16 -1.76; Hf 1.01 0.26 3.13; N 0.56 -1.78 2.82; Hf -0.31 -0.45 -3.37; N -1.29 -2.08 -2.59"}, "host_atoms_displaced_over_1_Å_at_the_start": {}, "rise_in_the_cell's_pressure_on_insertion_GPa": 0.88, "estimated_change_at_a_relaxed_volume_eV": {"solution_energy": -0.04, "barrier": 0.04}, "at_the_top": {"neighbours": {"Hf": {"count": 7, "shortest_Å": 2.84, "mean_Å": 3.37}, "N": {"count": 4, "shortest_Å": 2.33, "mean_Å": 2.51}, "Si": {"count": 3, "shortest_Å": 2.58, "mean_Å": 2.82}}, "charge_e": 0.8, "volume_Å³": 7.8, "moment_μB": 0.0, "cell's_moment_μB": 0.4}, "moving_most_across_the_top": "N, 2.5 Å from the guest", "at_the_end": {"neighbours": {"Hf": {"count": 5, "shortest_Å": 2.88, "mean_Å": 3.12}, "N": {"count": 5, "shortest_Å": 2.38, "mean_Å": 2.54}, "Si": {"count": 3, "shortest_Å": 2.59, "mean_Å": 2.71}}, "charge_e": 0.8, "volume_Å³": 7.5, "moment_μB": 0.0, "cell's_moment_μB": 0.6}, "jump_Å": 2.64, "neighbours_left_behind": 11, "other_atoms_that_moved_over_1_Å": ["N 1.6", "Si 1.2"], "band": [[0.0, 0.0], [0.1, 0.68], [0.2, 0.51], [0.4, 0.83], [0.7, 0.89], [0.8, 0.59], [2.0, 0.67], [2.2, 1.26], [2.5, 0.88], [2.6, 0.91], [2.6, 1.08]], "band's_warnings": ["neb_end_point"], "other_bands'_tops_eV": ["2.12", "1.99 (to no well)", "2.40 (unfinished)", "3.28 (unfinished)", "4.80 (unfinished)"], "moved_with_spin": false, "rise_in_the_cell's_pressure_from_start_to_top_GPa": -1.06}}], "run_times": ["a search for paths on the learned potential PET-MAD-S 1.6 (113 atoms): 2,457 s on 16 vCPUs (AMD EPYC).", "r²SCAN relaxations and elastic bands in our DFT code, for a guest in a void, 16 runs (113 atoms): 25 to 97 s each on one H100.", "searches for saddles and their ends with a learned potential, and not DFT, 8 runs (113 atoms): 36 to 127 s each on one shared H100.", "a search for paths on the learned potential PET-MAD-S 1.6, 2 runs (113 atoms): 1,106 to 1,910 s each on 4 vCPUs (AMD EPYC, Intel Xeon).", "searches for lower electronic states, and single points in r²SCAN, PBEsol and RPBE, in our DFT code, 10 runs (112 to 113 atoms): 38 to 184 s each on one H100.", "r²SCAN relaxation of an element's crystal in our DFT code (1 atoms): 8 s on 8 vCPUs (AMD EPYC).", "PBEsol relaxation of an element's crystal in our DFT code (1 atoms): 6 s on 8 vCPUs (AMD EPYC).", "RPBE relaxation of an element's crystal in our DFT code (1 atoms): 7 s on 8 vCPUs (AMD EPYC)."]}